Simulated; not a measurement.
{"formula": "TlAgThCl6", "space_group": "P-31c", "property": "band gap", "method": {"name": "HSE06, without phonons or spin–orbit coupling, but for the values that name the coupling", "program": "dft", "known_error": "In our tests on ten halides of Tl or Pb, HSE06 without spin–orbit coupling missed the measured gap by 0.3 eV on average, either way."}, "notes": ["HSE06's band edges were sought on its k-mesh, at points where the ground state's bands lie at or near their edges, and where its own levels pointed to a narrower gap. So a place that symmetry doesn't fix is usually taken from those bands, and is only rough.", "The change that spin–orbit coupling makes to the gap is from HSE06 made self-consistent with it.", "In our tests on five halides of Tl or Pb, HSE06's gap with the coupling was 0.4 to 1.0 eV narrower than the measured one.", "Coordinates of k are in the reciprocal axes of the conventional cell."], "structure": {"cell": {"a": 6.956, "c": 13.675}, "sites": [["Tl", "2b", 0, 0, 0], ["Ag", "2c", "1/3", "2/3", 0.25], ["Th", "2d", "2/3", "1/3", 0.25], ["Cl", "12i", 0.0053, 0.368, 0.6346]], "relaxed_in": "r²SCAN+rVV10", "starting_structure": "a calculated one from the Alexandria database"}, "values": {"band_gap_eV": 4.79, "gap_type": "indirect", "valence_top_at": "near k = (0.33, 0.33, 0.44)", "conduction_bottom_at": "Γ", "least_direct_gap_eV": 4.99, "least_direct_gap_at": "near k = (0.33, 0.33, 0.44)", "band_gap_with_spin_orbit_eV": 4.58, "gap_type_with_spin_orbit": "direct, or nearly so", "least_direct_gap_with_spin_orbit_eV": 4.58}, "ground_state": {"method": "r²SCAN+rVV10", "program": "dft", "energy_above_hull_meV_per_atom": 72, "band_gap_eV": 3.69, "band_gap_with_spin_orbit_eV": 3.54, "magnetic_order": "none"}, "run_times": {"this_property": ["HSE06 single point with band energies, 2 runs (18 atoms, 12 k-points): 16 s (bands at 3 k-points) and 20 s (bands at 1 k-point) on 16 vCPUs.", "HSE06+SOC single point with band energies (18 atoms, 12 k-points, bands at 1 k-point): 62 s on 32 vCPUs (AMD EPYC).", "Together these used 43 vCPU-minutes."]}}